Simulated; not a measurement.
{"formula": "Na2CaOsO6", "space_group": "P2_1/c", "property": "magnetic ground state among collinear orders", "method": {"name": "r²SCAN", "program": "dft", "known_error": "On insulators without a U in our tests, it told rightly whether a magnet has a net moment or is an antiferromagnet in 124 of 135, missed measured ordered moments by 0.4 μB on average, and gave an order to 9 of 22 that really have none. Its competing phases and elements may have used any of our builds. Put on one zero, their energies agreed within 0.13 meV per atom in nine of ten, but about one magnetic run in fifty ended in another state."}, "notes": ["The values leave out spin–orbit coupling.", "The gap in r²SCAN is typically 20 to 30% too narrow, by our tests."], "structure": {"cell": {"a": 5.529, "b": 5.732, "c": 9.661, "beta": 124.62}, "sites": [["Na", "4e", 0.2608, 0.0509, 0.7473], ["Ca", "2a", 0, 0, 0], ["Os", "2d", 0.5, 0, 0.5], ["O", "4e", 0.1801, 0.0388, 0.2804], ["O", "4e", 0.2744, 0.6746, 0.0463], ["O", "4e", 0.3945, 0.2322, 0.0603]], "relaxed_in": "r²SCAN", "starting_structure": "a calculated one from the Alexandria database"}, "values": {"magnetic_order": "none", "kind_of_order_is_decided_in_this_method": true, "net_moment_μB_per_formula_unit": 0.0}, "ground_state": {"method": "r²SCAN", "program": "dft", "energy_above_hull_meV_per_atom": 0}, "notes_on_the_results": {"notes": ["No moments survive from a start with parallel spins."]}}